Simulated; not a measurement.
{"formula": "BaCu2F8", "space_group": "C2", "property": "lattice thermal conductivity", "of": {"temperature_K": 300}, "method": {"name": "the phonons' Boltzmann equation with three-phonon, four-phonon and isotope scattering, and wave-like tunnelling between branches, on forces from r²SCAN", "program": "The DFT code, phono3py 4.13 and FourPhonon 1.3, with our own scripts for the force constants", "known_error": "In our test of r²SCAN near 300 K on 7 crystals with such strongly damped phonons, it was typically a factor of 1.4 from the measured value, and mostly too low."}, "notes": ["The crystal is taken as perfectly ordered, and any mixing of its elements on one kind of site, as in a solid solution, would usually lower the conductivity, and greatly if their masses differ widely.", "The conductivity is a mean over directions, for the perfect lattice as it is at 0 K, whether or not that survives to this temperature.", "The force constants were fitted to the forces in 142 randomly displaced supercells, with Born charges found by perturbation theory with r²SCAN.", "The strongest bonds set the cubic forces' share, which says little of a loosely held atom.", "The carriers' medians are weighted by the heat that each mode carries, and that of the free path needn't be the product of the other two. These medians follow whichever modes still carry the heat, so more scattering can raise them.", "Branches are counted from the lowest at each wavevector.", "The phonons' mesh has 810 wavevectors, and a listed mode's share of the heat is that of all its equivalent wavevectors together. The modes nearest Γ also stand for the longer waves that the mesh misses, so their shares, and those of the lowest frequencies, depend on the mesh. The four-phonon rates are sampled at random, so the lifetime and share of a mode that is scattered mostly that way can be far off.", "Tunnelling between branches is in the conductivity, and is left out of the shares of the heat and of the medians.", "An element's sites are numbered in the order in which the structure lists them.", "Wavevectors q are in the reciprocal axes of the conventional cell.", "The remaining notes are on the crystal's structure and ground state.", "In our tests on oxides and fluorides of Cu or Ag that is beyond divalent, the gap in r²SCAN was typically 45 to 65% narrower than HSE06's, which may itself be too wide."], "caution": "Some of these results are doubtful; see the notes after them.", "structure": {"cell": {"a": 12.422, "b": 5.166, "c": 5.544, "beta": 112.14}, "sites": [["Ba", "2a", 0, 0, 0], ["Cu", "4c", 0.2479, 0.0694, 0.7447], ["F", "4c", 0.1072, 0.1801, 0.6924], ["F", "4c", 0.1096, 0.4564, 0.1944], ["F", "4c", 0.1922, 0.9054, 0.4419], ["F", "4c", 0.1947, 0.7482, 0.9613]], "relaxed_in": "r²SCAN", "starting_structure": "a calculated one from the Alexandria database"}, "values": {"conductivity_W_per_m_K": 0.75, "conductivity_by_axis_W_per_m_K": {"a": 0.82, "b": 0.64, "c": 0.77}, "principal_conductivities_W_per_m_K": [0.64, 0.76, 0.86], "isotopically_pure_conductivity_W_per_m_K": 0.75, "conductivity_in_100_nm_grains_W_per_m_K": 0.7, "conductivity_by_axis_within_one_100_nm_grain_W_per_m_K": {"a": 0.75, "b": 0.6, "c": 0.71}, "frequency_below_which_heat_is_carried_in_100_nm_grains_cm-1": {"50%": 37, "90%": 133}, "percent_of_heat_by_the_lowest_three_branches_in_100_nm_grains": 72, "lattice_thermal_diffusivity_mm2_per_s": 0.33, "isochoric_heat_capacity_MJ_per_m3_K": 2.31, "heat_carriers": {"median_free_path_nm": 6.6, "median_speed_km_per_s": 1.9, "median_lifetime_ps": 2.9, "percent_of_heat_capacity_that_carries_half_the_heat": 0.69}, "frequency_below_which_heat_is_carried_cm-1": {"50%": 35, "90%": 128}, "percent_of_heat_by_frequency_cm-1": {"0 to 25": 30, "25 to 50": 40, "50 to 75": 9, "75 to 100": 8, "100 to 125": 3, "125 to 150": 3, "150 to 175": 1, "175 to 200": 1, "200 to 225": 1, "over 225": 5}, "percent_of_heat_by_branch": {"1": 23, "2": 29, "3": 24, "4": 4, "5": 3, "6": 2, "7 to 33": 16}, "modes_that_carry_the_most_heat": [{"branch": 3, "at": "q = (1/5, 0, 0)", "equivalent_wavevectors": 2, "frequency_cm-1": 26, "speed_km_per_s": 4.4, "lifetime_ps": 10, "percent_of_heat": 3.6}, {"branch": 3, "at": "q = (1/5, 1/9, 0)", "equivalent_wavevectors": 4, "frequency_cm-1": 32, "speed_km_per_s": 3.7, "lifetime_ps": 4.7, "percent_of_heat": 2.7}, {"branch": 3, "at": "q = (1/5, 0, −1/9)", "equivalent_wavevectors": 2, "frequency_cm-1": 25, "speed_km_per_s": 3.3, "lifetime_ps": 9.9, "percent_of_heat": 2.6}, {"branch": 2, "at": "q = (1/5, 0, 0)", "equivalent_wavevectors": 2, "frequency_cm-1": 12, "speed_km_per_s": 2.3, "lifetime_ps": 25, "percent_of_heat": 2.5}, {"branch": 3, "at": "q = (0, 0, 1/9)", "equivalent_wavevectors": 2, "frequency_cm-1": 25, "speed_km_per_s": 3.7, "lifetime_ps": 6.4, "percent_of_heat": 2.1}, {"branch": 3, "at": "q = (0, 1/9, 0)", "equivalent_wavevectors": 2, "frequency_cm-1": 23, "speed_km_per_s": 3.1, "lifetime_ps": 7.6, "percent_of_heat": 2.0}, {"branch": 1, "at": "q = (0, 0, 1/9)", "equivalent_wavevectors": 2, "frequency_cm-1": 16, "speed_km_per_s": 2.4, "lifetime_ps": 14, "percent_of_heat": 1.8}, {"branch": 2, "at": "q = (1/5, 1/9, 0)", "equivalent_wavevectors": 4, "frequency_cm-1": 20, "speed_km_per_s": 2.4, "lifetime_ps": 7.2, "percent_of_heat": 1.7}], "heat_capacity_weighted_anharmonic_linewidth_percent_of_frequency": 7.4, "that_linewidth_without_four_phonon_scattering_percent": 4.7, "cubic_forces_at_classical_thermal_displacements_percent_of_harmonic": 19, "four_phonon_percent_of_heat_carrying_phonons_scattering": 29, "tunnelling_percent_of_conductivity": 36}, "ground_state": {"method": "r²SCAN", "program": "dft", "energy_above_hull_meV_per_atom": 64, "magnetic_order": "none"}, "notes_on_the_results": {"notes": ["The direction of the lowest principal value lies along b.", "The conductivity would be 35% higher without four-phonon scattering, and unchanged in the relaxation-time approximation.", "Our own correction for the longest sound waves, which phono3py's mesh samples poorly, gives 9% of the conductivity.", "The grains' walls are taken to scatter every phonon. The conductivity in grains includes 0.27 W/(m K) of tunnelling, which was calculated again with the walls' scattering added to the modes' widths. The values by axis within one grain include tunnelling.", "Tunnelling isn't calculated again for the mean values without four-phonon scattering and with one isotope of each element, but is held at 0.27 W/(m K).", "By the fitted force constants, the lowest optical mode at Γ is 66 cm⁻¹, with 95% of its kinetic energy on F (52% on F3 and 21% on F4); and the lowest mode of the waves that double the cell, at q = (1, 0, 1/2), is 19 cm⁻¹, with 46% of its kinetic energy on Ba, 42% on F (17% on F3 and 13% on F2) and 12% on Cu. Under 40 cm⁻¹ the fit can be off by tens of cm⁻¹, and can hide a weak instability. A mode can be low because its atoms are heavy, so these shares needn't show which atom is held most loosely.", "At 300 K its phonons are strongly damped. Heat then also shifts their frequencies, which is left out, and can change the value by a third or more.", "In its harmonic spectrum, by frozen waves, a mode at Γ or on the zone's boundary is too soft, beside the calculation's noise, to be sure of its frequency or that it's real."]}, "run_times": {"this_property": ["Drawing of randomly displaced supercells: 3 s on 4 vCPUs (AMD EPYC).", "r²SCAN single point, 134 runs: from 6 s (33 atoms, 18 k-points) to 29 s (55 atoms, 24 k-points) on 16 vCPUs, summing to 29 min.", "r²SCAN single point, 12 runs (33 atoms): from 17 s (12 k-points) to 24 s (16 k-points) on 4 vCPUs (AMD EPYC), summing to 4.0 min.", "r²SCAN DFPT permittivity and Born charges with their ground state (11 atoms, 128 k-points, further k-points of its own for the field's response): 32 s on 16 vCPUs (AMD EPYC).", "phono3py and FourPhonon, phonon Boltzmann transport with three-phonon scattering and randomly sampled four-phonon processes, after a fit of force constants to given forces (11 atoms, 810 three-phonon q-points): 8.8 min on 16 vCPUs (AMD EPYC).", "Together these used 10 vCPU-hours."]}}